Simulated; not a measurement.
{"title": "A matched pair for the selective deposition of Co: CCTBA, with SiMe₃(NMe₂) as the inhibitor, on TiN(100) and on SiO₂", "precursor": "CCTBA [dicobalt hexacarbonyl tert-butylacetylene]", "inhibitor": "SiMe₃(NMe₂) [(dimethylamino)trimethylsilane]", "co-reactant": "H₂ [hydrogen]", "series": ["Selective deposition: CCTBA [dicobalt hexacarbonyl tert-butylacetylene], after SiMe₃(NMe₂) [(dimethylamino)trimethylsilane], on two surfaces. The first is each member in turn, and the second is amorphous SiO₂ with 4.1 OH per nm²", "Selective deposition: each precursor, after SiMe₃(NMe₂) [(dimethylamino)trimethylsilane], on two surfaces. The first is bare TiN(100), and the second is amorphous SiO₂ with 4.1 OH per nm²"], "method": "Plane-wave PAW DFT, on periodic slabs. Learned potentials quenched any glass and proposed the poses and paths, and r²SCAN+rVV10 refined the lowest, so it gives the structures, bond lengths and charges. The other functionals' energies are single points on those structures, with hybrids only where the slab has a gap. A lower pose or path may exist, and only a few sorts of first reaction were searched. On a layer those were up to three sorts at what is left of the surface, and one attack on the inhibitor.", "known_errors": "Such calculations failed our test of whether they predict a measured selectivity. A kinetic rule, which we fixed beforehand, turned their energies into a call of growth on one surface, on the other, or with no selectivity. It was right for 22 of 50 published cases (44%), where always saying “no selectivity” is right for 25. Of the 25 selective cases it got 6 and had 3 backwards, and it called 9 of the other 25 selective. Where all the functionals agreed it was right for 19 of 38. On 24 further cases it got 11, as does that same guess. This tests the slabs, the energies and that rule together, and says nothing of any one energy's accuracy. The simpler comparisons of rates that are given here weren't tested themselves, and neither they nor the methods' agreement should be read as a forecast of whether or where a film grows. Each surface is one small, ideal patch, which is taken to stay as it is. A rate is that of the most reactive site that was found, however scarce, so a face with few such sites can seem as reactive as one with many. Steps, grain boundaries, dirt, later reactions, the precursor's decomposition in the gas and the growth of nuclei are left out, so a ratio of first steps' rates isn't a film's selectivity. This method's transition states missed our check against measurements: r²SCAN+rVV10 put 18 of 19, mostly of small molecules on silicon and metals, lower against the gas than experiments do, and was off by 0.38 eV on average (76% of their mean size, or 3.7 decades in a rate at 250 °C), and rev-vdW-DF2 by 0.30 eV (59%). A second check judged r²SCAN+rVV10's mean errors by pass marks that we fixed beforehand. Its measurements are mostly of small molecules, and its desorptions mostly of weakly bound ones, near 200 K. The 55 free-energy barriers to desorption from metals were 22% off, mostly too high, which passes, but is no better than guessing one value for all (rev-vdW-DF2 was 30% off, mostly too low, and misses). Without Au and Ag r²SCAN+rVV10's error is 32%, which would miss. The 31 on bare oxides and graphite were 18% off, which passes (rev-vdW-DF2 was 29% off, and misses). The 20 prefactors of desorption were 1.5 decades off, mostly too high, which only just passes, but is no better than guessing one value for all. The 16 free-energy barriers to a first reaction on metals were 26% off, mostly too low, which misses (rev-vdW-DF2 was 26% off, mostly too low, and misses). The 14 free-energy barriers to a layer's decomposition on metals were 51% off, mostly too high, which misses, and is no better than guessing one value for all (rev-vdW-DF2 was 50% off, and misses). The worst was four times too high, in a perfect layer that left its fragments no free site, and 3 more layers gave no value. The 10 chances that a precursor reacts at a collision were 4.2 decades off, too high in 8, which misses, and is no better than guessing one value for all (rev-vdW-DF2 was 4.0 decades off, too high in 8, and misses). About half of those references are our estimates from the dose that saturates a face, whereas the calculation is for its best site. The 12 chances that H₂ or CH₄ reacts at a collision with a metal were 1.6 decades off, too high in 12, which passes (rev-vdW-DF2 was 1.0 decades off, too high in 10, and passes). The 43 full layers' densities were 27% off, which misses. On metals the outcome was right for 42 of 43 molecules that react on heating, and 18 of 27 that leave whole, which misses. Another 5 of its slowest cases hadn't ended. No rate was checked for a precursor of Mo, Ru or Hf, on a native oxide, or for any precursor on a layer. The SiO₂ slab isn't in its lowest form. The values here count from the slab as it was prepared, unless they say otherwise.", "definitions": "Energies are electronic ones, in eV, with no zero-point term. A binding energy, a top and a reaction energy count from the surface and the molecule apart, and are negative where they lie lower. A reaction's top is its highest saddle, or what stands in for one, and its products may lie higher still. Its barrier is that top above the whole molecule's bound state, as it's given. No barrier was searched between that state and the gas or a path's start, so the desorption barrier is taken as the binding's size. A reaction's values are those of the site where its path was followed, and its product may lie lower at another. A table of the fastest reaction's rates takes each method's own fastest at each temperature. But on a layer each reaction's way in from the gas was followed too, and gives the top where it's the harder step. A layer's loss counts from the intact layer, with any co-reactant apart. It's that of one of the better-held molecules, so a weaker one may go sooner, and the last ones later. A method that has no value for it is given r²SCAN+rVV10's in the fates. Those and the uptakes are a freshly dosed layer's, before any co-reactant. A star marks what is bound to the surface, and ·H a molecule or ligand that has taken up a hydrogen.", "rates": {"about": "Rates are by transition-state theory, from each named method's energies on r²SCAN+rVV10's structures, with a value for each temperature. The spread is the range of the methods' logarithms. rev-vdW-DF2 and optB88-vdW are close kin, so their agreement shows little. Gases are ideal, with their translation, rigid rotation, symmetry number and spin. Calculated vibrations are r²SCAN+rVV10's harmonic ones, of the whole molecule and of the surface's light atoms that it engages. A small imaginary one counts as real, and any under 50 cm⁻¹ is raised to that. Vibrations from the clean face are r²SCAN+rVV10's harmonic ones for the same sort of state without the inhibitor, so they leave out any entropy that crowding takes. Estimated vibrations come from a rule of ours, which turns a gas's rigid motions into soft vibrations and is fitted to calculated ones, so their prefactors are only typical ones. On 919 calculated states, most of them outside that fit, it misses the free energy's thermal part by 12% on average (about 13-fold in a rate at 280 °C), and by far more with bulky ligands, so it's shifted to match a like calculated state where there is one. For a bulky precursor that is bonded or reacting on an insulator's layer, that shift instead comes from fits of ours to how tightly its structure is held, made on about 4,000 calculated states. With each face left out in turn, they miss those states' thermal part by 5% on average (about threefold in a rate at 250 °C). They're less sure in the most crowded states, and at a top that is no saddle. Every site is taken to cover 0.2 nm², to match the calculated one, to ignore its neighbours and to trap each molecule that strikes it while it's empty. Desorption follows from that by detailed balance. “At once” marks a constant over kT/h, about 10¹³ s⁻¹, where this theory fails and no spread is given. A reaction's rate is how fast an unreacted site is converted for good, if that were its only reaction. A product can fall back until its by-product leaves, or until a further step uses it up, which is assumed to take a second. Only the time that a site spends unreacted is counted, so a rate can exceed that step's. A layer's group that leaves as a molecule counts as lost only once it's in the gas. An H atom that splits off an arriving molecule on a metal is assumed not to return. The rate includes the wait for a molecule, so it can't exceed the collisions, and methods that all reach that limit may still differ on the barrier. Tunnelling, other conformers and a weakly bound molecule's free gliding are left out, so the spread isn't the whole error. These are single steps on an ideal face, and not rates of growth.", "celsius": [150, 250, 350], "pressures_Pa": {"precursor": 10, "inhibitor": 100, "co-reactant": 100}}, "surfaces": {"TiN(100)": {"is": "bare TiN(100)", "work_function_eV": {"r²SCAN+rVV10": 2.79}}, "SiO₂": {"is": "amorphous SiO₂ with 4.1 OH per nm²", "note": "This is one patch of 1.5 nm² of one glass, whose sites differ from each other and from other patches'. It has strained small rings, and hollows about 5 Å deep.", "slab's_band_edges_from_the_vacuum_eV": {"r²SCAN+rVV10": {"highest_filled": -8.15, "lowest_empty": -1.93}, "HSE06-D3(BJ)": {"highest_filled": -9.09, "lowest_empty": -1.75}}}}, "precursor_on_the_clean_surfaces": {"SiO₂": {"cell": "1.45 nm², 101 atoms before the gas, 1×1 k-points and 540 eV", "whole_molecule": {"held_by": "2 hydrogen bonds between its O and the face's H", "shortest_distances_Å": {"its O to the face's H": 2.08}, "bader_charge_of_the_bound_molecule_e": 0.0, "binding_energy_eV": {"r²SCAN+rVV10": -1.11, "rev-vdW-DF2": -0.89, "optB88-vdW": -1.36, "HSE06-D3(BJ)": -1.17, "ωB97M-V": -1.16, "spread": "0.47 eV (42%)"}, "vibrations": "calculated", "desorption": {"log10_prefactor_per_second_at_250_C": 19.5, "log10_rate_constant_per_second": {"r²SCAN+rVV10": [7.7, 9.9, 11.5], "rev-vdW-DF2": [10.2, 12.0, "at once"], "optB88-vdW": [4.7, 7.5, 9.4], "HSE06-D3(BJ)": [7.0, 9.4, 11.0], "ωB97M-V": [7.1, 9.5, 11.1], "spread": [5.5, 4.5, null]}}}, "fastest_reaction_by_r²SCAN+rVV10_at_250_C": {"equation": "CCTBA → Co₂(CO)₅(C₆H₁₀)* + CO", "doubts": ["Its top is the highest structure on the lowest way through all that DFT's search calculated, and may be no true saddle.", "Some of these results are doubtful; see the notes after them."], "sort": "loss of its CO to the gas", "lengths_at_its_top_Å": {"Co–C, parting": 3.62, "Co–O, forming": 3.87}, "reaction_energy_with_the_by_product_in_the_gas_eV": {"r²SCAN+rVV10": 0.64, "rev-vdW-DF2": 0.72, "optB88-vdW": 0.42, "HSE06-D3(BJ)": 0.54, "ωB97M-V": 0.4, "spread": "0.32 eV (50%)"}, "the_same_with_the_product_settled_to_a_lower_form_which_the_rates_do_not_use_eV": {"r²SCAN+rVV10": 0.29, "rev-vdW-DF2": 0.41, "optB88-vdW": -0.07, "HSE06-D3(BJ)": 0.12, "ωB97M-V": -0.03, "spread": "0.48 eV (166%)"}, "desorption_barrier_of_the_by_product_eV": {"r²SCAN+rVV10": 0.25, "rev-vdW-DF2": 0.21, "optB88-vdW": 0.34, "HSE06-D3(BJ)": 0.27, "ωB97M-V": 0.27, "spread": "0.13 eV (52%)"}, "vibrations": "calculated and estimated", "log10_prefactor_per_second_at_250_C": 15.2, "notes_on_the_results": {"doubts": ["An approximate top stands in for its transition state, so its rate is rough.", "Its top has no imaginary vibration among the atoms that were moved, so it's very flat, or needs more of the face to move."]}}, "other_reactions": [{"equation": "O–H* + CCTBA → O–Co₂(CO)₆(C₆H₁₀·H)*", "notes_on_the_results": {"doubts": ["At 250 °C its product mostly falls back."]}}]}}, "inhibitor_on_the_clean_surfaces": {"TiN(100)": {"cell": "1.16 nm², 104 atoms before the gas, 3×3 k-points and 510 eV", "whole_molecule": {"held_by": "1 bond between its N and the face's Ti", "shortest_distances_Å": {"its N to the face's Ti": 2.53}, "its_most_stretched_bond": "Si–N, by 3%", "bader_charge_of_the_bound_molecule_e": -0.07, "binding_energy_eV": {"r²SCAN+rVV10": -1.21, "rev-vdW-DF2": -0.98, "optB88-vdW": -1.16, "spread": "0.23 eV (19%)"}, "vibrations": "calculated", "desorption": {"log10_prefactor_per_second_at_250_C": 19.3, "log10_rate_constant_per_second": {"r²SCAN+rVV10": [6.1, 8.7, 10.4], "rev-vdW-DF2": [10.9, 12.2], "optB88-vdW": [6.8, 9.2]}}}, "fastest_reaction_by_r²SCAN+rVV10_at_250_C": {"equation": "SiMe₃(NMe₂) → C₅H₁₄NSi* + H*, by C–H scission, on the face's metal atoms", "doubts": ["Some of these results are doubtful; see the notes after them."], "sort": "scission of one of its C–H bonds on the face's metal atoms", "lengths_at_its_top_Å": {"C–H, parting": 1.67}, "bader_charge_of_the_gas's_atoms_at_its_end_e": -1.1, "vibrations": "calculated", "log10_prefactor_per_second_at_250_C": 12.3, "notes_on_the_results": {"doubts": ["By r²SCAN+rVV10 at 250 °C its H could return within a second, so its rate holds only if that H is carried off."]}}, "other_reactions": [{"equation": "SiMe₃(NMe₂) → C₅H₁₄NSi* + H*, by C–H scission, with the H going to the face's N", "notes_on_the_results": {"doubts": ["At 250 °C its product mostly falls back."]}}, {"equation": "SiMe₃(NMe₂) → SiMe₃* + NMe₂*", "notes_on_the_results": {"doubts": ["At 250 °C its product mostly falls back."]}}]}, "SiO₂": {"cell": "1.45 nm², 101 atoms before the gas, 1×1 k-points and 540 eV", "whole_molecule": {"held_by": "1 hydrogen bond between its N and the face's H", "shortest_distances_Å": {"its N to the face's H": 1.61}, "its_most_stretched_bond": "Si–N, by 3%", "bader_charge_of_the_bound_molecule_e": 0.12, "binding_energy_eV": {"r²SCAN+rVV10": -1.08, "rev-vdW-DF2": -1.06, "optB88-vdW": -1.3, "HSE06-D3(BJ)": -1.18, "ωB97M-V": -1.06, "spread": "0.24 eV (22%)"}, "vibrations": "calculated", "desorption": {"log10_prefactor_per_second_at_250_C": 18.4, "log10_rate_constant_per_second": {"r²SCAN+rVV10": [6.5, 8.8, 10.3], "rev-vdW-DF2": [6.8, 9.0, 10.5], "optB88-vdW": [4.0, 6.7, 8.6], "HSE06-D3(BJ)": [5.4, 7.9, 9.6], "ωB97M-V": [6.9, 9.1, 10.6], "spread": [2.9, 2.4, 2.0]}}}, "fastest_reaction_by_r²SCAN+rVV10_at_250_C": {"equation": "O–H* + SiMe₃(NMe₂) → O–SiMe₃* + HNMe₂", "doubts": ["Some of these results are doubtful; see the notes after them."], "sort": "exchange of its NMe₂ with the face's O–H", "lengths_at_its_top_Å": {"O–H, parting": 2.16, "H–N, forming": 1.02, "Si–O, forming": 1.93}, "reaction_energy_with_the_by_product_in_the_gas_eV": {"r²SCAN+rVV10": -0.99, "rev-vdW-DF2": -0.92, "optB88-vdW": -1.02, "HSE06-D3(BJ)": -1.01, "ωB97M-V": -1.0, "spread": "0.10 eV (10%)"}, "desorption_barrier_of_the_by_product_eV": {"r²SCAN+rVV10": 0.51, "rev-vdW-DF2": 0.47, "optB88-vdW": 0.66, "HSE06-D3(BJ)": 0.54, "ωB97M-V": 0.54, "spread": "0.19 eV (37%)"}, "vibrations": "calculated", "log10_prefactor_per_second_at_250_C": 12.1, "notes_on_the_results": {"doubts": ["An approximate top stands in for its transition state, so its rate is rough.", "Its top is a saddle that a separate search of ours found, and wasn't converged again here."]}}}}, "inhibitor_layers": {"TiN(100)": {"form": "a layer of SiC₅H₁₄N from SiMe₃(NMe₂), held by C–Ti and N–Ti bonds (SiMe₃(NMe₂) → SiC₅H₁₄N* + ½ H₂)", "doubts": ["Some of these results are doubtful; see the notes after them."], "molecules_in_the_cell": 4, "molecules_per_nm2": 2.2, "height_Å": 5.5, "bonds_to_the_face": {"C–Ti": {"for_each_molecule": 1.0, "mean_Å": 2.22}, "N–Ti": {"for_each_molecule": 1.0, "mean_Å": 2.41}}, "share_of_the_face_hidden_from_above": 0.92, "widest_opening_from_above_Å": 1.5, "widest_opening_with_one_missing_Å": 5.3, "energy_of_adding_the_first_eV": {"r²SCAN+rVV10": -0.99, "rev-vdW-DF2": -0.67, "optB88-vdW": -0.88, "spread": "0.32 eV (32%)"}, "notes_on_the_results": {"doubts": ["By r²SCAN+rVV10 this form wouldn't be taken up in 100 s at 100 Pa and then stay for a second, between 100 and 300 °C, so the layer may not form.", "The program warned of the cell with 1 molecule (density in vacuum).", "The program warned of the cell with 2 molecules (density in vacuum).", "The program warned of the cell with 3 molecules (density in vacuum).", "The program warned of the cell with 4 molecules (density in vacuum).", "The program warned of the cell with 5 molecules (density in vacuum).", "The program warned of the layer with a hole (density in vacuum)."]}}, "SiO₂": {"form": "a layer of SiC₃H₉ from SiMe₃(NMe₂), held by Si–O bonds, in place of some of the face's H (SiMe₃(NMe₂) + H* → SiC₃H₉* + C₂H₇N)", "molecules_in_the_cell": 4, "molecules_per_nm2": 2.8, "height_Å": 3.1, "bonds_to_the_face": {"Si–O": {"for_each_molecule": 1.0, "mean_Å": 1.67}}, "share_of_the_face_hidden_from_above": 0.79, "widest_opening_from_above_Å": 3.2, "widest_opening_with_one_missing_Å": 5.1, "face's_protons_left_in_the_cell": {"O–H": 2}, "energy_of_adding_the_first_eV": {"r²SCAN+rVV10": -1.06, "rev-vdW-DF2": -0.97, "optB88-vdW": -1.11, "HSE06-D3(BJ)": -1.12, "ωB97M-V": -1.06, "spread": "0.15 eV (14%)"}, "loss_by_heat": {"equation": "C₃H₉OSi* + H* → C₃H₁₀OSi", "doubts": ["Some of these results are doubtful; see the notes after them."], "reaction_energy_with_the_by_product_in_the_gas_eV": {"r²SCAN+rVV10": 2.16, "rev-vdW-DF2": 1.95, "optB88-vdW": 2.21, "HSE06-D3(BJ)": 2.31, "ωB97M-V": 2.17, "spread": "0.36 eV (17%)"}, "vibrations": "calculated and estimated", "log10_rate_per_molecule_per_second": {"r²SCAN+rVV10": [-5.6, -1.4, 1.1], "rev-vdW-DF2": [-3.7, -0.4, 1.9], "optB88-vdW": [-6.0, -1.5, 1.2], "HSE06-D3(BJ)": [-7.2, -2.5, 0.2], "ωB97M-V": [-5.7, -1.7, 0.8], "spread": [3.5, 2.1, 1.7]}, "notes_on_the_results": {"doubts": ["Its top has no imaginary vibration among the atoms that were moved, so it's very flat, or needs more of the face to move.", "A path with a saddle 0.28 eV lower was passed over, for its poorer product or its other stages.", "The step C₃H₉OSi* + H* → C₃H₁₀OSi uses up a cell's 2 remaining acidic H, so by itself it can take at most 2 of its 4 molecules, and only thins the layer.", "The layer is crowded, in that its weakest molecule gains 0.4 eV less than a lone one in r²SCAN+rVV10. Any one molecule's loss can relieve that, so a fast loss may only thin the layer."]}}, "loss_by_H₂": {"equation": "C₃H₉Si* + H₂ → C₃H₁₀Si + H*", "doubts": ["Some of these results are doubtful; see the notes after them."], "reaction_energy_with_the_by_product_in_the_gas_eV": {"rev-vdW-DF2": 1.13, "optB88-vdW": 1.4, "HSE06-D3(BJ)": 1.21, "ωB97M-V": 1.29}, "vibrations": "calculated", "log10_rate_per_molecule_per_second": {"rev-vdW-DF2": [-24.9, -19.4, -15.7], "optB88-vdW": [-25.6, -20.0, -16.1], "HSE06-D3(BJ)": [-25.7, -16.2], "ωB97M-V": [-27.4, -21.4, -17.4]}, "notes_on_the_results": {"doubts": ["The layer is crowded, in that its weakest molecule gains 0.4 eV less than a lone one in r²SCAN+rVV10. Any one molecule's loss can relieve that, so a fast loss may only thin the layer."]}}}}, "precursor_on_a_full_layer": {"TiN(100)": "It wasn't calculated, since this layer isn't shown to stay at any of these temperatures, by any of the methods.", "SiO₂": {"note": "These take the layer as given, though r²SCAN+rVV10 doesn't show it to stay at 350 °C.", "cell": "1.45 nm², with 149 atoms in the slab and its layer, 1×1 k-points and a cutoff of 540 eV", "not_searched": ["No attack on the inhibitor was searched, since none of the usual sorts suits it and this precursor."], "whole_molecule": {"held_by": "no bond or hydrogen bond, going by distances", "shortest_distances_Å": {"its O to an inhibitor's H": 2.5}, "height_of_its_Co_above_the_undisturbed_layer's_highest_heavy_atom_Å": 1.9, "bader_charge_of_the_bound_molecule_e": -0.02, "binding_energy_eV": {"r²SCAN+rVV10": -0.63, "rev-vdW-DF2": -0.55, "optB88-vdW": -0.91, "HSE06-D3(BJ)": -0.67, "spread": "0.36 eV (57%)"}, "vibrations": "estimated", "desorption": {"log10_rate_constant_per_second": {"r²SCAN+rVV10": [12.7, "at once", "at once"], "rev-vdW-DF2": ["at once", "at once", "at once"], "optB88-vdW": [9.4, 11.2, 12.5], "HSE06-D3(BJ)": [12.2, "at once", "at once"]}}}}}, "precursor_on_a_layer_with_one_molecule_missing": {"TiN(100)": "It wasn't calculated, since this layer isn't shown to stay at any of these temperatures, by any of the methods.", "SiO₂": {"note": "These take the layer as given, though r²SCAN+rVV10 doesn't show it to stay at 350 °C.", "cell": "1.45 nm², with 137 atoms in the slab and its layer, 1×1 k-points and a cutoff of 540 eV", "not_searched": ["No attack on the inhibitor was searched, since none of the usual sorts suits it and this precursor."], "whole_molecule": {"held_by": "no bond or hydrogen bond, going by distances", "shortest_distances_Å": {"its H to the face's O": 2.47}, "height_of_its_Co_above_the_undisturbed_layer's_highest_heavy_atom_Å": 2.1, "bader_charge_of_the_bound_molecule_e": -0.02, "binding_energy_eV": {"r²SCAN+rVV10": -0.85, "rev-vdW-DF2": -0.79, "optB88-vdW": -1.18, "HSE06-D3(BJ)": -0.94, "ωB97M-V": -0.94, "spread": "0.39 eV (46%)"}, "vibrations": "estimated", "desorption": {"log10_prefactor_per_second_at_250_C": 18.9, "log10_rate_constant_per_second": {"r²SCAN+rVV10": [10.1, 11.8, 12.9], "rev-vdW-DF2": [10.9, 12.4, "at once"], "optB88-vdW": [6.1, 8.6, 10.2], "HSE06-D3(BJ)": [9.0, 10.9, 12.2], "ωB97M-V": [9.1, 11.0, 12.2], "spread": [4.8, 3.8, null]}}}, "other_reactions": [{"equation": "O–H* + CCTBA → O–Co₂(CO)₆(C₆H₁₀·H)*", "r²SCAN+rVV10": {"reaction_energy_eV": 1.02}, "notes_on_the_results": {"doubts": ["It rises to its products, with no saddle.", "At 250 °C its product mostly falls back."]}}]}}}